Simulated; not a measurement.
{"subject": "Segregation of Cl in place of Si to the Σ3 (112)[1-10] symmetric tilt boundary of CoSi2 (fluorite)", "series": ["Guests in place of Si at the Σ3 (112)[1-10] symmetric tilt boundary of CoSi2 (fluorite), in which the guest changes", "Cl in place of Si at the grain boundaries of CoSi2 (fluorite), in which the boundary changes"], "method": "Plane-wave PAW r²SCAN, at a cutoff of 510 eV, with no spin–orbit coupling, zero-point energy or entropy. The periodic cell has 198 sites and one guest for every 1.04 nm² of the boundary, 9.2 Å from its images. Its size is fixed, and its second boundary, whose atoms are held, is 12.1 Å away. The learned potential PET-MAD proposed forms at the boundary from 91 starts. r²SCAN relaxed 6 of those forms, mostly the likeliest to be lowest. The perfect crystal, in a cell of 96 sites, was searched likewise. Throughout, the perfect crystal included, the guest replaces one Si atom. It may prefer another sort of site, which isn't compared here. A guest beside a vacancy wasn't tried, and a large one may lie lower there. Relaxations ran to 0.015 eV/Å, looser than the program's default, on 4 k-points with a Gaussian smearing of 0.25 eV. Each energy is a single point on 24 k-points, at a smearing of 0.15 eV, with a search for lower electronic states, extrapolated to no smearing. In those the program solves a few k-points and interpolates to the rest, which isn't its default, and the search's trials take a coarser mesh. The other cells' meshes are about as dense. The other methods are such single points on r²SCAN's lowest structures, scaled to their own volume of CoSi2: PBEsol (390 eV, lengths × 0.9993) and RPBE (390 eV, lengths × 1.0144). Neighbours are an element's atoms up to 1.25 times as far as its nearest. A segregation energy is a form's energy less that of the guest's lowest form in the perfect crystal, so a negative one means that the boundary binds it. The perfect crystal's lowest form was also relaxed in r²SCAN in a cell of 324 sites. That changes its lowest energy by -0.10 eV in r²SCAN, and the segregation energies count from there. PBEsol and RPBE take r²SCAN's change. Whether the guest would dissolve or precipitate isn't tested.", "known_errors": "In our tests on 6 cases in conducting compounds, twice the area moved the lowest segregation energy by 0.03 eV on average (3% of the mean size, and at most 0.05 eV), and the change in the work of separation by 0.02 eV on average (2% of the mean size, and at most 0.03 eV). Harder searches on other potentials found a form over 0.05 eV lower, in the bulk or at the boundary, in 1 of 20 random cases, and on the faces in 1 of 20. The wider cells were of NiAl, RuAl and TiN, the searches were in those, ZrN and TaN, and neither had a silicide or an antisite. ", "lab_check": "Too few measurements could be compared to pass or fail our segregation energies in conducting compounds. Against the only one, a loosely measured free energy in NiAl, r²SCAN bound the guest too strongly, by 438% of the measured size.", "clean_boundary": {"method": "r²SCAN", "crystal": "fluorite", "sigma": 3, "disorientation_deg": 60.0, "energy_J_m2": 0.712, "excess_volume_A": 0.14, "work_of_separation_J_m2": 3.52, "roomiest_hole_radius_A": 2.33, "roomiest_hole_radius_in_the_bulk_A": 2.3, "repeat_in_coincidence_cells": 1, "found_by": "A search of 869 trials on interatomic potentials, ranked by the learned PET-MAD, varied the grains' slide, the boundary's number of atoms and its repeat, at the crystal's composition. r²SCAN relaxed the lowest candidates, and this is the lowest of those that ended soundly, or the simplest that ties with it."}, "in_the_perfect_crystal": [{"form": "in place of Si", "r²SCAN": {"site_without_the_guest": {"neighbours": "4 Co at a mean 2.30 Å and 6 Si at a mean 2.66 Å", "Voronoi_volume_A3": 13.5}, "guest_to_neighbours_A": {"Co": [2.25, 2.26, 2.26, 2.26], "Si": [2.79, 2.79, 2.79, 2.8, 2.8, 2.8]}, "guest_Voronoi_volume_A3": 14.3, "largest_move_of_the_host_A": 0.14, "guest_Bader_charge_e": -0.56}}], "at_the_boundary": [{"form": "in place of Si, on the plane (the roomiest site)", "such_places_per_nm2": 2.89, "r²SCAN": {"site_without_the_guest": {"neighbours": "3 Co at a mean 2.29 Å and 5 Si at a mean 2.64 Å", "Voronoi_volume_A3": 15.8}, "guest_to_neighbours_A": {"Co": [2.23, 2.32, 2.33], "Si": [2.63, 2.83, 2.84, 2.88, 3.03, 3.04]}, "guest_Voronoi_volume_A3": 17.3, "largest_move_of_the_host_A": 0.2, "guest_Bader_charge_e": -0.58, "segregation_energy_eV": -1.07}}, {"form": "in place of Si, 1.0 Å from the plane", "such_places_per_nm2": 2.89, "r²SCAN": {"site_without_the_guest": {"neighbours": "4 Co at a mean 2.40 Å and 6 Si at a mean 2.68 Å", "Voronoi_volume_A3": 14.1}, "guest_to_neighbours_A": {"Co": [2.22, 2.22, 2.24], "Si": [2.44, 2.77, 2.92, 2.93, 2.98, 2.98]}, "guest_Voronoi_volume_A3": 15.4, "largest_move_of_the_host_A": 0.37, "guest_Bader_charge_e": -0.63, "segregation_energy_eV": -0.49}}, {"form": "in place of Si, 1.2 Å from the plane", "such_places_per_nm2": 2.89, "r²SCAN": {"site_without_the_guest": {"neighbours": "4 Co at a mean 2.30 Å and 6 Si at a mean 2.71 Å", "Voronoi_volume_A3": 13.7}, "guest_to_neighbours_A": {"Co": [2.23, 2.33, 2.33, 2.44], "Si": [2.65, 2.74, 2.74, 2.89, 3.16, 3.17]}, "guest_Voronoi_volume_A3": 15.3, "largest_move_of_the_host_A": 0.25, "guest_Bader_charge_e": -0.6, "segregation_energy_eV": -0.33}}, {"form": "in place of Si, 0.1 Å from the plane (the tightest site)", "such_places_per_nm2": 2.89, "r²SCAN": {"site_without_the_guest": {"neighbours": "5 Co at a mean 2.35 Å and 6 Si at a mean 2.77 Å", "Voronoi_volume_A3": 13.2}, "guest_off_that_site_A": 0.41, "guest_to_neighbours_A": {"Co": [2.23, 2.23, 2.37, 2.37], "Si": [2.6, 2.76, 2.9, 2.9]}, "guest_Voronoi_volume_A3": 14.6, "largest_move_of_the_host_A": 0.17, "guest_Bader_charge_e": -0.61, "segregation_energy_eV": -0.32}}, {"form": "in place of Si, 3.2 Å from the plane", "such_places_per_nm2": 2.89, "r²SCAN": {"site_without_the_guest": {"neighbours": "4 Co at a mean 2.31 Å and 6 Si at a mean 2.68 Å", "Voronoi_volume_A3": 13.8}, "guest_to_neighbours_A": {"Co": [2.24, 2.27, 2.34, 2.34], "Si": [2.76, 2.77, 2.87, 2.87, 2.89, 2.89]}, "guest_Voronoi_volume_A3": 14.9, "largest_move_of_the_host_A": 0.2, "guest_Bader_charge_e": -0.55, "segregation_energy_eV": -0.19}}, {"form": "in place of Si, 1.2 Å from the plane", "such_places_per_nm2": 2.89, "r²SCAN": {"site_without_the_guest": {"neighbours": "4 Co at a mean 2.36 Å and 6 Si at a mean 2.60 Å", "Voronoi_volume_A3": 13.2}, "guest_off_that_site_A": 0.74, "guest_to_neighbours_A": {"Co": [2.19, 2.25, 2.25], "Si": [2.51, 2.51, 2.53, 3.07, 3.07]}, "guest_Voronoi_volume_A3": 14.8, "largest_move_of_the_host_A": 0.19, "guest_Bader_charge_e": -0.67, "segregation_energy_eV": -0.17}}], "lowest_form": {"segregation_energy_eV": {"r²SCAN": -1.07, "PBEsol": -0.95, "RPBE": -0.99}, "agreement": "The methods agree on the sign. In r²SCAN, PBEsol and RPBE the boundary binds the guest. They span 0.12 eV, or 11% of the largest."}, "cohesion": {"method": "The cell is parted at the weakest cut that was found for the clean boundary (others may be as weak) by 13 Å of vacuum, with a dipole correction, and relaxed. The change in the work of separation is the guest's energy on the faces less that in its lowest form at the boundary (Rice and Wang's measure), so a positive one strengthens it and a negative one embrittles it. This is ideal brittle parting, with no plasticity, and it matters only as far as the guest gathers there. r²SCAN relaxed 5 of the potential's forms on the faces.", "lab_check": "Too few measurements could be compared to pass or fail our changes to cohesion in conducting compounds. r²SCAN had the right sign for 0 of 2 guests that mechanical tests find to strengthen NiAl's boundaries, or for 2 of 2 with the guest left where the cut finds it. No other compound was checked.", "doubts": ["Some of these results are doubtful; see the notes after them."], "with_the_guest_in_its_lowest_form_on_or_just_under_either_face": {"form": "0.8 Å beyond the outermost plane of a face, with one Si site left empty 1.9 Å away", "r²SCAN": {"site_without_the_guest": {"neighbours": "3 Si at a mean 2.43 Å and 3 Co at a mean 2.56 Å"}, "guest_off_that_site_A": 1.9, "guest_to_neighbours_A": {"Si": [2.19], "Co": [2.46]}, "largest_move_of_the_host_A": 0.2, "guest_Bader_charge_e": -0.71, "change_in_work_function_eV": 0.12, "segregation_energy_eV": -4.49}, "change_in_work_of_separation_eV_per_guest": {"r²SCAN": -3.42, "PBEsol": -3.14, "RPBE": -3.29}, "at_this_coverage": {"r²SCAN": {"J_m2": -0.53, "percent_of_the_clean_work": -15.0}}, "agreement": "The methods agree on the sign. In r²SCAN, PBEsol and RPBE it lowers the work of separation of the boundary. They span 0.28 eV, or 8% of the largest."}, "with_the_guest_left_where_that_cut_finds_it": {"form": "1.1 Å beyond the outermost plane of a face that ends in Co and Si, with one Si site left empty on the other face", "r²SCAN": {"site_without_the_guest": {"neighbours": "2 Co at a mean 2.22 Å and 5 Si at a mean 2.61 Å"}, "guest_to_neighbours_A": {"Si": [2.18], "Co": [2.42]}, "largest_move_of_the_host_A": 0.26, "guest_Bader_charge_e": -0.71, "change_in_work_function_eV": 0.0, "segregation_energy_eV": -3.64}, "change_in_work_of_separation_eV_per_guest": {"r²SCAN": -2.56, "PBEsol": -2.25, "RPBE": -2.52}, "at_this_coverage": {"r²SCAN": {"J_m2": -0.4, "percent_of_the_clean_work": -11.2}}, "agreement": "The methods agree on the sign. In r²SCAN, PBEsol and RPBE it lowers the work of this parting, which isn't the easiest. They span 0.31 eV, or 12% of the largest."}, "notes_on_the_results": {"doubts": ["Relaxed again without the guest, the host of the lowest form on the faces ends in another form, 0.54 eV below the clean parted cell in r²SCAN. The guest's energies there count from that host. If it takes that form only once the guest has gone, they're too high by as much.", "So its faces are metastable, and the value of a guest that disturbs them is unsure by up to about 0.9 eV."]}}, "structure": {"about": "The lowest form at the boundary, relaxed in r²SCAN, in Å, from the guest outwards. The boundary is normal to z.", "cell": [[11.276, 0.0, 0.0], [0.0, 9.207, 0.0], [0.0, 0.0, 24.144]], "atoms": "Cl 0.00 0.00 0.00; Co -0.02 2.23 -0.06; Co -0.01 -1.17 2.00; Co -0.02 -0.71 -2.22; Si -0.02 1.18 2.34; Si 1.91 -1.57 -1.36; Si -1.94 -1.57 -1.36; Si -0.02 1.65 -2.36; Si 1.90 -2.11 1.06; Si -1.93 -2.10 1.06; Si 1.87 2.59 1.28; Si -1.91 2.59 1.28; Si 3.74 -0.25 0.04; Si 1.88 3.05 -1.21; Si -0.02 -3.06 -2.22; Si 1.87 -0.49 3.24; Si -3.77 -0.25 0.04; Si -1.90 -0.49 3.24; Si -1.91 3.05 -1.21; Si 1.87 0.11 -3.33; Si -1.90 0.11 -3.33; Si -0.01 -3.53 2.25; Co 1.89 1.79 3.37; Co -1.92 1.79 3.37; Co 3.75 2.11 -0.02; Co -3.77 2.11 -0.02; Co 1.87 -3.81 -1.10; Co 3.75 -0.65 -2.19; Co -1.91 -3.81 -1.10; Co -3.79 -0.65 -2.19; Co 3.75 -1.21 2.07; Si -0.01 4.47 -0.05; Co -3.78 -1.21 2.07; Si 3.75 1.11 2.18; Si -3.78 1.11 2.18; Co 1.88 2.42 -3.38; Co -1.91 2.42 -3.38; Si -0.01 -1.42 -4.40; Si 3.75 1.64 -2.31; Si -0.02 -1.97 4.27; Si -3.78 1.64 -2.31; Co 1.89 -4.34 1.25; Co -1.91 -4.33 1.25; Si -0.02 2.61 4.45; Si 3.75 -3.04 -2.23; Si -3.79 -3.04 -2.23; Si -0.02 3.19 -4.46; Si 1.87 4.12 3.37; Si 3.75 -3.54 2.30; Si -1.90 4.12 3.37; Si -3.77 -3.54 2.30; Co -0.01 -3.72 -4.39; Co 1.86 -0.64 -5.47; Co -1.89 -0.64 -5.47; Si 3.76 4.47 -0.04; Co 1.85 -1.25 5.40; Si -3.79 4.47 -0.04; Co -1.88 -1.25 5.40; Si 1.87 -4.50 -3.32; Si -1.89 -4.50 -3.32; Si 1.87 1.05 5.52; Si -1.90 1.05 5.52; Si 3.75 -1.41 -4.40; Si 5.62 -1.50 -1.31; Si -3.77 -1.41 -4.40; Si 3.75 -1.99 4.33; Si 5.62 -2.04 1.05; Si -3.78 -1.99 4.33; Si 1.87 1.67 -5.56; Si -1.90 1.67 -5.56; Co -0.01 -4.28 4.41; Si 5.62 2.59 1.27; Si 3.76 2.59 4.45; Si -3.79 2.59 4.45; Si 1.86 -2.94 -5.48; Si -1.89 -2.94 -5.48; Si 5.62 3.05 -1.20; Si 5.62 -0.49 3.27; Si -0.01 -0.49 6.52; Si 5.62 0.12 -3.35; Si -0.01 0.14 -6.57; Si 3.75 3.19 -4.46; Si -3.78 3.19 -4.46; Co 5.62 1.79 3.35; Si 1.86 -3.55 5.50; Si -1.89 -3.55 5.50; Co -0.02 1.82 6.61; Co 3.75 -3.71 -4.40; Co 5.62 -3.79 -1.11; Co -3.77 -3.71 -4.40; Co 5.62 2.42 -3.37; Co -0.01 2.44 -6.64; Co 5.62 -4.30 1.26; Co 3.75 -4.31 4.44; Co -3.77 -4.30 4.44; Si 3.74 -0.50 6.52; Si -3.77 -0.50 6.52; Si 3.74 0.13 -6.57; Si -3.77 0.13 -6.57; Si 5.62 4.12 3.37; Si -0.01 4.13 6.58; Co 3.74 1.81 6.61; Co -3.78 1.81 6.61; Co 5.62 -0.64 -5.49; Co 5.62 -1.26 5.43; Si 5.62 -4.50 -3.33; Si 5.62 1.04 5.51; Si -0.01 -4.47 -6.58; Si 1.86 -1.38 -7.65; Si -1.89 -1.38 -7.65; Co 3.75 2.44 -6.65; Co -3.77 2.44 -6.65; Si 5.62 1.67 -5.55; Si 1.86 -2.04 7.59; Si -1.89 -2.03 7.59; Si 1.86 2.57 7.70; Si -1.89 2.57 7.70; Si 5.62 -2.94 -5.48; Si 1.87 3.20 -7.74; Si -1.89 3.20 -7.74; Si 3.74 4.11 6.60; Si -3.77 4.11 6.60; Si 5.62 -3.56 5.51; Co 1.87 -3.69 -7.65; Co -1.89 -3.69 -7.65; Co -0.01 -0.57 -8.75; Co -0.01 -1.27 8.69; Si 3.75 -4.47 -6.58; Si -0.01 1.03 8.74; Si -3.77 -4.47 -6.58; Si -0.01 1.71 -8.81; Co 1.86 -4.34 7.68; Co -1.89 -4.34 7.68; Si -0.01 -2.91 -8.72; Si -0.01 -3.56 8.75; Co 3.74 -0.57 -8.75; Co -3.77 -0.57 -8.75; Co 3.74 -1.28 8.69; Co -3.77 -1.28 8.69; Si 3.75 1.03 8.74; Si -3.77 1.03 8.74; Si 5.62 -1.39 -7.66; Si 5.62 -2.04 7.61; Si 3.74 1.71 -8.81; Si -3.77 1.71 -8.81; Si 5.62 2.57 7.70; Si 1.87 -0.51 9.72; Si -1.89 -0.51 9.72; Si 3.74 -2.91 -8.72; Si -3.77 -2.91 -8.72; Si 1.86 0.10 -9.90; Si -1.89 0.10 -9.90; Si 5.62 3.20 -7.74; Si 3.74 -3.57 8.75; Si -3.77 -3.57 8.75; Co 5.62 -3.70 -7.65; Co 1.87 1.77 9.92; Co -1.89 1.77 9.92; Co 1.87 2.44 -10.00; Co -1.89 2.44 -9.99; Co 5.62 -4.35 7.69; Si 1.87 4.17 9.84; Si -1.89 4.17 9.84; Si -0.01 -1.36 -10.82; Si 1.87 -4.45 -9.79; Si -1.89 -4.45 -9.79; Si -0.01 -1.91 10.87; Si -0.01 2.64 10.77; Si 5.63 -0.51 9.72; Si 5.62 0.10 -9.90; Co -0.01 -3.67 -10.85; Si -0.01 3.26 -11.03; Si 3.74 -1.36 -10.82; Co 5.62 1.77 9.92; Si -3.77 -1.36 -10.82; Si 3.74 -1.91 10.87; Si -3.77 -1.91 10.87; Si 3.74 2.64 10.77; Si -3.77 2.64 10.77; Co 5.62 2.44 -10.00; Co -0.01 -4.28 10.96; Co 3.74 -3.67 -10.85; Co -3.77 -3.67 -10.85; Si 5.62 4.17 9.84; Si 3.74 3.26 -11.03; Si -3.77 3.26 -11.03; Si 5.62 -4.45 -9.79; Co 1.87 -0.92 12.01; Co -1.89 -0.92 12.01; Si 1.87 1.48 -12.00; Si -1.89 1.48 -12.00; Co 3.74 -4.28 10.96; Co -3.77 -4.28 10.96; Si 1.87 -3.30 12.00; Si -1.89 -3.30 12.00; Co 5.62 -0.92 12.01; Si 5.62 1.48 -12.00; Si 5.62 -3.30 12.00"}, "run_times": ["relaxations with the learned potential PET-MAD, which propose the guest's sites, 3 runs (96 to 198 atoms): 51 to 1,020 s each on 16 vCPUs (AMD EPYC).", "r²SCAN relaxation, 11 runs (96 to 198 atoms): 60 to 1,215 s each on 8 vCPUs (AMD EPYC, Intel Xeon).", "r²SCAN single point, with a search for lower electronic states, in the DFT code, 4 runs (96 atoms): 323 to 506 s each on 8 vCPUs (AMD EPYC).", "PBEsol stresses of the perfect crystal, for its lattice, in the DFT code (3 atoms): 6 s on 16 vCPUs (AMD EPYC).", "PBEsol single point, with a search for lower electronic states, in the DFT code, 2 runs (96 atoms): 156 to 176 s each on 8 vCPUs (AMD EPYC).", "RPBE stresses of the perfect crystal, for its lattice, in the DFT code (3 atoms): 6 s on 16 vCPUs (AMD EPYC).", "RPBE single point, with a search for lower electronic states, in the DFT code, 2 runs (96 atoms): 163 to 203 s each on 8 vCPUs (AMD EPYC).", "r²SCAN single point, with a search for lower electronic states, in the DFT code, 7 runs (198 atoms): 825 to 1,414 s each on 16 vCPUs (AMD EPYC, Intel Xeon).", "PBEsol single point, with a search for lower electronic states, in the DFT code, 3 runs (198 atoms): 20 to 36 s each on one H200.", "RPBE single point, with a search for lower electronic states, in the DFT code, 3 runs (198 atoms): 22 to 41 s each on one H200.", "r²SCAN relaxation, 7 runs (198 atoms): 14 to 19 s each on one H200.", "r²SCAN single point, with a search for lower electronic states, in the DFT code, 2 runs (198 atoms): 78 to 81 s each on one H200.", "r²SCAN relaxation, 2 runs (198 atoms): 245 to 1,034 s each on 16 vCPUs (AMD EPYC, Intel Xeon).", "r²SCAN single point, with a search for lower electronic states, in the DFT code, 2 runs (198 atoms): 1,799 to 3,559 s each on 32 vCPUs (Intel Xeon).", "PBEsol single point, with a search for lower electronic states, in the DFT code, 3 runs (198 atoms): 614 to 1,597 s each on 16 vCPUs (AMD EPYC, Intel Xeon).", "RPBE single point, with a search for lower electronic states, in the DFT code, in which at least one calculation stopped for want of memory, 3 runs (198 atoms): 119 to 1,336 s each on 16 vCPUs (AMD EPYC, AMD EPYC 9755, Intel Xeon).", "RPBE single point, with a search for lower electronic states, in the DFT code, 2 runs (198 atoms): 401 to 402 s each on 32 vCPUs (AMD EPYC, Intel Xeon).", "RPBE single point, with a search for lower electronic states, in the DFT code (198 atoms): 37 s on one H100.", "r²SCAN relaxation (324 atoms): 14 s on one H100.", "r²SCAN single point, with a search for lower electronic states, in the DFT code, 2 runs (324 atoms): 81 to 93 s each on one H100."]}